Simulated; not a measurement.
{"formula": "Ni4AlAs3", "space_group": "P-6m2", "property": "electric field gradients and quadrupole couplings", "method": {"name": "r²SCAN", "program": "our DFT code", "known_error": "In our tests on 74 crystals, 83 quadrupole couplings of various elements lay typically 10% from the measured ones, and within 25% four times in five, though small ones can be far off."}, "notes": ["The gradients are for atoms at rest. Vzz is the tensor's principal value of largest size. A coupling is the size of eQVzz/h, for the isotope's tabulated quadrupole moment Q (Stone, IAEA, INDC(NDS)-0833, 2021). A site's number counts its element's sites in the structure's order."], "caution": "Some of these results are doubtful; see the notes after them.", "values": {"sites": {"Ni1": {"Vzz_1e21_V_per_m2": -3.66, "asymmetry": 0.0, "isotope": "61Ni", "quadrupole_coupling_size_MHz": 14.3, "highest_NQR_line_MHz": 7.16}, "Ni2": {"Vzz_1e21_V_per_m2": -2.15, "asymmetry": 0.0, "isotope": "61Ni", "quadrupole_coupling_size_MHz": 8.44, "highest_NQR_line_MHz": 4.22}, "Al": {"Vzz_1e21_V_per_m2": 1.86, "asymmetry": 0.0, "isotope": "27Al", "quadrupole_coupling_size_MHz": 6.61, "highest_NQR_line_MHz": 1.98}, "As1": {"Vzz_1e21_V_per_m2": 3.15, "asymmetry": 0.0, "Vzz_axis": "along c", "isotope": "75As", "quadrupole_coupling_size_MHz": 23.7, "highest_NQR_line_MHz": 11.8}, "As2": {"Vzz_1e21_V_per_m2": 7.41, "asymmetry": 0.0, "Vzz_axis": "along c", "isotope": "75As", "quadrupole_coupling_size_MHz": 55.7, "highest_NQR_line_MHz": 27.9}}}, "structure": {"cell": {"a": 3.623, "c": 9.796}, "sites": [["Ni", "2g", 0, 0, 0.1267], ["Ni", "2g", 0, 0, 0.3744], ["Al", "1c", "1/3", "2/3", 0], ["As", "1d", "1/3", "2/3", 0.5], ["As", "2i", "2/3", "1/3", 0.2378]], "relaxed_in": "r²SCAN", "starting_structure": "a calculated one from the Materials Project"}, "ground_state": {"method": "r²SCAN", "program": "our DFT code", "energy_above_hull_meV_per_atom": 68, "magnetic_order": "none"}, "notes_on_the_results": {"notes": ["At As1, a coarser mesh of k-points changes the gradient by 7%.", "By Löwdin's projections, As1's p orbital along the axis of Vzz holds 1.19 electrons, and the two across it 1.23 each on average; As2's p orbital along the axis of Vzz holds 1.16 electrons, and the two across it 1.25 each on average. These counts move charge from anions to cations, so they compare only between sites with like neighbours, and to about 0.03 electron. In our tests an imbalance of under 0.2 electron followed the gradient poorly.", "The gradient at Ni1 and Ni2 is less sure than the known error says. In our repeats of gradients over 0.3 × 10²¹ V/m² that passed our other checks, our DFT code's and VASP's sizes differed by over a quarter at 17 of 48 sites of Ni and 12 of 44 of Ir, against 4% of all others.", "At Ni1, Ni2 and Al, a coarser mesh of k-points may change the gradient by up to a quarter, or by 0.04 × 10²¹ V/m² where it is small."]}, "run_times": {"this_property": ["Our DFT code, r²SCAN single point with electric field gradients (8 atoms, 4,761 k-points): 23 s on 16 vCPUs (AMD EPYC).", "Our DFT code, r²SCAN single point with electric field gradients (8 atoms, 2,100 k-points): 55 s on 4 vCPUs (Intel Xeon).", "Our DFT code, r²SCAN single point (8 atoms, 980 k-points): 34 s on 4 vCPUs (Intel Xeon).", "Together these used 12 vCPU-minutes."]}}